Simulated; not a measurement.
{"formula": "Mg3Rh2Au", "space_group": "P4/mmm", "property": "orbital make-up of the electronic states", "method": {"name": "r²SCAN, with Löwdin's projections of the states", "program": "our DFT code", "known_error": "In our tests on 61 crystals, our DFT code and VASP agreed within 0.05 eV on a centre and 1 point on a share nine times in ten, but another choice of orbitals often changes a share by 10 to 60% of itself, and typically moves a centre by 0.1 eV, or by 0.3 for an early metal's d and 0.7 for a metal's p."}, "notes": ["Our DFT code projects the states on free atoms' orbitals, made orthogonal by Löwdin's method, and our own script averages over energy, so counts and shares are approximate.", "A shell's centre is the mean energy of the middle 80% of its filled states, over all its element's atoms, and its marks are the means around their 10% and 90% points. Its count includes its share of the bonds, so a formally empty shell has one too.", "Energies are from the Fermi level, and states are counted down to −12 eV. A shell may have gaps between its marks, so its centre is a mean and needn't be a level. Weight in a distant band can pull a mark far out, and the centre too.", "Densities of states are of both spins, and are converged to about 5%, except beside narrow peaks and in dips. Those at the Fermi level are averaged over about 0.1 eV, so beside a steep edge they take in its tail.", "These states are calculated without spin–orbit coupling, which would split Au 5d."], "caution": "Some of these results are doubtful; see the notes after them.", "structure": {"cell": {"a": 3.186, "c": 9.181}, "sites": [["Mg", "1a", 0, 0, 0], ["Mg", "2g", 0, 0, 0.318], ["Rh", "2h", 0.5, 0.5, 0.1646], ["Au", "1d", 0.5, 0.5, 0.5]], "relaxed_in": "r²SCAN", "starting_structure": "a calculated one from the Open Quantum Materials Database"}, "values": {"filled_shells": {"Rh 4d": {"electrons_per_atom": 8.9, "centre_eV": -1.86, "lower_mark_eV": -3.3, "upper_mark_eV": -0.8}, "Au 5d": {"electrons_per_atom": 9.8, "centre_eV": -5.09, "lower_mark_eV": -6.0, "upper_mark_eV": -3.7}}, "states_at_the_fermi_level_per_eV_per_atom": 0.31, "mean_states_per_eV_per_atom_in_ranges_from_the_fermi_level": {"−1.5 to 0 eV": 0.97, "−0.3 to 0 eV": 0.33, "0 to 0.3 eV": 0.29, "0 to 1.5 eV": 0.28}, "shares_at_the_fermi_level_percent": {"Rh 4d": 44, "Au 5d": 2, "the rest": 54}, "states_at_the_fermi_level_per_eV_per_atom_of_its_element": {"Rh 4d": 0.42, "Au 5d": 0.033}}, "ground_state": {"method": "r²SCAN", "program": "our DFT code", "energy_above_hull_meV_per_atom": 20, "magnetic_order": "none"}, "notes_on_the_results": {"notes": ["Within 1.5 eV of the Fermi level the density of states, per eV and atom and averaged over about 0.1 eV, is highest (1.58) at −1.40 eV. Within 1.5 eV of the Fermi level it is lowest (0.19) at +0.70 eV.", "The rest of the states lies in shells that aren't named, such as most elements' outer s, or in no orbital, as between the atoms. At the Fermi level it is so large that the named shells are a poor description. Most metals' empty p shells aren't projected on, so their neighbours' counts and shares take in part of that weight.", "The remaining notes are on the crystal's structure and ground state.", "The crystal lies 20 meV per atom above another structure of this formula, one from Alexandria in space group Cmmm."]}, "run_times": {"this_property": ["Our DFT code, r²SCAN single point with density of states (6 atoms, 484 k-points, 3,087-point k-mesh for the density of states): 24 s on 4 vCPUs (AMD EPYC)."]}}